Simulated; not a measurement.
{"formula": "Ag2BeSnSe4", "space_group": "I-42m", "property": "point defect", "of": {"defect": "Ag vacancy"}, "method": {"name": "r²SCAN+rVV10 supercell at one k-point, searched from several starting structures in PBEsol, corrected for its size, and set against HSE06's band edges", "program": "VASP 6.6.1, with our DFT code for the band edges and the permittivity, and pydefect 0.10.1 for the correction"}, "notes": ["The remaining notes are on the crystal's structure and ground state.", "The ground state's two gaps alone don't show whether spin–orbit coupling has inverted the bands.", "r²SCAN+rVV10 puts Cu's and Ag's filled d levels too high, so such a compound's gap is typically 0.6 to 1.1 eV too narrow, and can close."], "caution": "Some of these results are doubtful; see the notes after them.", "structure": {"cell": {"a": 5.52, "c": 12.643}, "sites": [["Ag", "4d", 0, 0.5, 0.25], ["Be", "2a", 0, 0, 0], ["Sn", "2b", 0, 0, 0.5], ["Se", "8i", 0.2254, 0.2254, 0.1116]], "relaxed_in": "r²SCAN+rVV10", "starting_structure": "a calculated one, made by putting other elements into a structure from the Materials Project or the Crystallography Open Database and relaxing it with the learned potential PET-OMat"}, "values": {"host_band_gap_eV": 0.72, "stable_charges": [0, -1], "transition_levels": [{"charges": "0/-1", "above_valence_band_eV": 0.05, "below_conduction_band_eV": 0.67, "kind": "shallow acceptor"}], "formation_energy_with_fermi_level_at_valence_band_top_eV": {"0": 0.59, "-1": 0.64}, "formation_energy_with_fermi_level_in_mid_gap_eV": 0.28, "growth_for_these_energies": {"favours_the_defect": "most", "chemical_potentials_from_elements_at_0_K_eV": {"Ag": -0.17}, "in_equilibrium_with": ["the phases into which the crystal would decompose, in its place", "solid SnSe₂ from the Materials Project", "solid Ag₈SnSe₆ from the Materials Project", "solid AgSe₂ (structure by analogy)"]}, "opposite_growth": {"chemical_potentials_from_elements_at_0_K_eV": {"Ag": -0.1}, "in_equilibrium_with": ["the phases into which the crystal would decompose, in its place", "solid SnSe₂ from the Materials Project", "solid AgSnSe₂ from the Materials Project"], "adds_to_formation_energy_eV": 0.07}}, "ground_state": {"method": "r²SCAN+rVV10", "program": "our DFT code", "energy_above_hull_meV_per_atom": 54, "magnetic_order": "none"}, "notes_on_the_results": {"notes": ["Charges from +1 to −1 were calculated, in a supercell of 48 atoms whose images lie 10.8 Å apart. There, at one mean-value k-point, away from Γ, VASP relaxed six defect structures with PBEsol, and then, with r²SCAN+rVV10, the best at each charge that the defect held. A relaxation stops, often at its first step in the second functional, once it is predicted to gain under 4 meV more in the first or 8 meV in the second, and that gain is counted. One that runs out of steps may have up to 50 meV left. The size correction (after Kumagai and Oba) uses a static permittivity of 9.5 to 12.0 by axis, from our DFT code's perturbation theory with r²SCAN. That functional gives this crystal a direct gap of only 0.19 eV, so the permittivity is a rough one, from a coarse k-mesh that avoids the points of high symmetry.", "Aligned by the mean electrostatic potential, HSE06's valence-band top lies 0.35 eV below r²SCAN+rVV10's, and its conduction-band bottom 0.22 eV above r²SCAN+rVV10's, whose gap is 0.15 eV with the supercell's settings. These values leave out spin–orbit coupling, which narrows the ground state's gap by 0.06 eV. Unless it is said below, a deep level stays put while those edges move, so its depth changes by that edge's shift.", "The level (0/−1) is shallow: no deeper state of its hole was found by a search that began in PBEsol, and a hydrogen-like model with a calculated band mass of 0.46 free-electron masses binds it by roughly 0.05 eV.", "At a charge of −1, its 4 nearest Se (at first 2.63 Å away) move about 0.2 Å inwards.", "These energies put the crystal 54 meV per atom above its competing phases of other formulas, so it is taken as level with them, which narrows the chemical potentials' range or fixes them.", "With the Fermi level less than 0.08 eV below the conduction-band bottom its energy is below zero, so it would form until it had pushed the Fermi level back. No growth is in equilibrium with so unstable a crystal. Its own atoms' chemical potentials are on average 0.05 eV higher than those that are used, and one element's may be many times that, which would shift the formation energies, but not the levels."], "on_the_method": {"known_error": "This sort of defect wasn't checked systematically, but donors' levels deeper than 0.1 eV were 0.4 eV from measured ones on average, and anion vacancies' 0.6 eV; formation energies were 0.5 eV off for Schottky and Frenkel pairs, nearly all in halides, and a like calculation of neutral oxygen vacancies was 0.8 eV off."}}, "run_times": {"this_property": ["Our DFT code, r²SCAN single point, 2 runs (8 atoms): 7 s (75 k-points) and 14 s (200 k-points) on 4 vCPUs (AMD EPYC).", "Our DFT code, r²SCAN single point with band energies, 3 runs (8 atoms, 147 k-points): from 9 s (bands at 3 k-points) to 18 s (bands at 70 k-points) on 4 vCPUs (AMD EPYC), summing to 37 s.", "Our DFT code, HSE06 single point with band energies, 2 runs (8 atoms, 75 k-points): 51 s (bands at 1 k-point) and 80 s (bands at 3 k-points) on 16 vCPUs (AMD EPYC).", "Our DFT code, HSE06 single point (8 atoms, 75 k-points): 19 s on 16 vCPUs (AMD EPYC).", "Our DFT code, r²SCAN single point with band energies (8 atoms, 147 k-points, bands at 4 k-points): 10 s on 4 vCPUs (Intel Xeon 6975P-C).", "Our DFT code, r²SCAN DFPT permittivity and Born charges with their ground state (8 atoms, 75 k-points): 32 min on 4 vCPUs (Intel Xeon Platinum 8124M).", "Our DFT code, r²SCAN DFPT Γ-point phonons with their ground state (8 atoms, 75 k-points): 54 min on 4 vCPUs (Intel Xeon 6975P-C).", "pydefect, finite-size charge corrections, 5 runs: 2 to 3 s each on 4 vCPUs (AMD EPYC), summing to 13 s.", "Its runs, timed or not, include those on the perfect crystal, and any on an element, but not those behind its hull of competing phases."]}}